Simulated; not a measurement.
{"formula": "WAlB", "space_group": "Cmcm", "property": "relaxed structure and formation energy", "method": {"name": "r²SCAN", "program": "our DFT code", "known_error": "On alloys and other crystals with few anions or none in our tests, it missed measured formation enthalpies by 0.05 eV per atom and volumes by 1.5% on average."}, "notes": ["A learned potential took the relaxation's first steps, and DFT finished it. No distortion of lower symmetry was looked for, except any that an order of spins or orbitals brings, so the crystal may be unstable against one.", "The values with spin–orbit coupling rest on a further run, with no atom moved. All the others leave it out. In our tests on six compounds, our DFT code and VASP differed by 0.01 eV per atom on average in the coupling's effect on the formation energy.", "The hull is built from a list of measured and predicted phases of these elements, in the same method. Most of those were relaxed by a learned potential and then loosely by DFT, which in a few left the potential's cell as it was.", "In our tests the cohesive energies of 22 transition metals missed by 0.4 eV per atom on average, and a compound carries its elements' errors in proportion.", "The states at the Fermi level are averaged over about 0.1 eV.", "The formation energy is relative to bcc W, fcc Al and α-rhombohedral B.", "Our list of phases has no other structure of this formula, so none was compared."], "structure": {"cell": {"a": 3.201, "b": 13.915, "c": 3.107}, "sites": [["W", "4c", 0, 0.0903, 0.25], ["Al", "4c", 0, 0.3, 0.25], ["B", "4c", 0, 0.4656, 0.25]], "relaxed_in": "r²SCAN", "before_relaxation": {"source": "a calculated one from the Materials Project", "space_group": "Cmcm", "cell": {"a": 3.206, "b": 13.917, "c": 3.104}, "sites": [["W", "4c", 0, 0.0904, 0.25], ["Al", "4c", 0, 0.3001, 0.25], ["B", "4c", 0, 0.4655, 0.25]]}}, "values": {"formation_energy_eV_per_atom": -0.325, "energy_above_hull_meV_per_atom": 0, "cohesive_energy_eV_per_atom": 6.24, "band_gap_eV": 0.0, "states_at_fermi_level_per_eV_per_atom": 0.19, "unenhanced_sommerfeld_coefficient_mJ_per_K2_per_mol_of_atoms": 0.45, "density_g_per_cm3": 10.64, "volume_Å3_per_atom": 11.53, "magnetic_order": "none", "formation_energy_with_spin_orbit_eV_per_atom": -0.302, "band_gap_with_spin_orbit_eV": 0.0, "states_at_fermi_level_with_spin_orbit_per_eV_per_atom": 0.19, "dimensions_of_bonding": 3, "is_polar": false, "nearest_neighbours_Å": {"B–B": 1.83, "Al–B": 2.3, "W–B": 2.36}, "neighbours": {"W": "6 B at 2.36 Å, 5 Al (4 at 2.70 and 1 at 2.92 Å) and 6 W (2 at 2.95, 2 at 3.11 and 2 at 3.20 Å)", "Al": "1 B at 2.30 Å, 4 Al at 2.63 Å and 5 W (4 at 2.70 and 1 at 2.92 Å)", "B": "2 B at 1.83 Å (117° apart), 1 Al at 2.30 Å and 6 W at 2.36 Å"}, "lowest_mixture_of_other_formulas": [{"formula": "W2AlB2", "space_group": "P4/mbm", "share_of_atoms": 0.625, "formation_energy_eV_per_atom": -0.343, "structure_is_from": "OQMD"}, {"formula": "WAl5", "space_group": "P6_322", "share_of_atoms": 0.25, "formation_energy_eV_per_atom": -0.18, "structure_is_from": "the Materials Project"}, {"formula": "WB2", "space_group": "P6_3/mmc", "share_of_atoms": 0.125, "formation_energy_eV_per_atom": -0.367, "structure_is_from": "our own calculations"}], "energy_above_that_mixture_meV_per_atom": -20}, "notes_on_the_results": {"notes": ["The relaxed crystal is itself among the listed phases, one from the Materials Project, and the Materials Project or the COD lists a sample in its space group.", "No lower state came from starting with parallel spins.", "Its electrons could fill whole bands, but these overlap the next by at least 0.98 eV."]}, "run_times": {"relaxation_and_ground_state": ["Our DFT code, r²SCAN single point, 5 runs (6 atoms): from 5 s (512 k-points, light settings) to 23 s (512 k-points, spin-polarised, light settings) on 4 vCPUs, summing to 53 s.", "Our DFT code, r²SCAN relaxation (6 atoms, 540 k-points, 7 steps): 21 s on 4 vCPUs (AMD EPYC).", "Our DFT code, r²SCAN single point with band energies (6 atoms, 630 k-points, bands at 529 k-points): 9 s on 16 vCPUs (Intel Xeon).", "Our DFT code, r²SCAN single point with density of states (6 atoms, 324 k-points, 2,592-point k-mesh for the density of states): 9 s on 4 vCPUs (Intel Xeon).", "Our DFT code, r²SCAN+SOC single point with density of states (6 atoms, 324 k-points, 2,592-point k-mesh for the density of states): 31 s on 16 vCPUs (Intel Xeon).", "Together these used 16 vCPU-minutes."]}}